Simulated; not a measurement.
{"formula": "Y3SbTe2", "space_group": "P-3m1", "property": "relaxed structure and formation energy", "method": {"name": "r²SCAN+rVV10", "program": "dft"}, "notes": ["A learned potential took the relaxation's first steps, and DFT finished it. No distortion of lower symmetry was looked for, except any that an order of spins or orbitals brings, so the crystal may be unstable against one.", "The values with spin–orbit coupling rest on a further run, with no atom moved. All the others leave it out.", "The hull is built from a list of measured and predicted phases of these elements, in the same method. Most of those were relaxed by a learned potential and then loosely by DFT, which in a few left the potential's cell as it was.", "In our tests the cohesive energies of 22 transition metals missed by 0.4 eV per atom on average, and a compound carries its elements' errors in proportion.", "The states at the Fermi level are averaged over about 0.1 eV.", "A label such as Y1 counts that element's sites, in the structure's order.", "The formation energy is relative to hcp Y (ferromagnetic in r²SCAN+rVV10, unlike the real metal; the moments lower that metal by about 40 meV per Y atom), rhombohedral Sb and trigonal Te."], "values": {"formation_energy_eV_per_atom": -1.53, "energy_above_hull_meV_per_atom": 14, "cohesive_energy_eV_per_atom": 5.0, "band_gap_eV": 0.0, "states_at_fermi_level_per_eV_per_atom": 0.48, "unenhanced_sommerfeld_coefficient_mJ_per_K2_per_mol_of_atoms": 1.13, "density_g_per_cm3": 6.11, "volume_Å3_per_atom": 29.16, "magnetic_order": "none", "formation_energy_with_spin_orbit_eV_per_atom": -1.524, "band_gap_with_spin_orbit_eV": 0.0, "states_at_fermi_level_with_spin_orbit_per_eV_per_atom": 0.48, "dimensions_of_bonding": 3, "is_polar": false, "nearest_neighbours_Å": {"Y–Sb": 3.04, "Y–Te": 3.08}, "neighbours": {"Y1": "6 Te at 3.08 Å [YTe₆ octahedron]", "Y2": "3 Sb at 3.04 Å and 3 Te at 3.12 Å", "Sb": "6 Y at 3.04 Å [octahedron]", "Te": "6 Y (3 at 3.08 and 3 at 3.12 Å) [TeY₆ octahedron]"}, "lowest_mixture_of_other_formulas": [{"formula": "Y2SbTe", "space_group": "R-3m", "share_of_atoms": 0.667, "formation_energy_eV_per_atom": -1.527, "structure_is_by_analogy": true}, {"formula": "YTe", "space_group": "P6_3/mmc", "share_of_atoms": 0.333, "formation_energy_eV_per_atom": -1.578, "structure_is_by_analogy": true}], "energy_above_that_mixture_meV_per_atom": 14}, "structure": {"cell": {"a": 4.354, "c": 10.658}, "sites": [["Y", "1a", 0, 0, 0], ["Y", "2d", "1/3", "2/3", 0.34], ["Sb", "1b", 0, 0, 0.5], ["Te", "2d", "1/3", "2/3", 0.833]], "relaxed_in": "r²SCAN+rVV10", "before_relaxation": {"source": "a calculated one from the Open Quantum Materials Database", "space_group": "P-3m1", "cell": {"a": 4.379, "c": 10.679}, "sites": [["Y", "1a", 0, 0, 0], ["Y", "2d", "1/3", "2/3", 0.3398], ["Sb", "1b", 0, 0, 0.5], ["Te", "2d", "1/3", "2/3", 0.8329]]}}, "notes_on_the_results": {"notes": ["Through its 6 Te, Y1 shares edges with 12 Y, and corners with 6 Y (Y–Te–Y 179°). Through its 3 Te, Y2 shares edges with 3 Y, and corners with 9 Y (Y–Te–Y 89 to 179°). That count leaves out Sb.", "Another structure of this formula, one from Alexandria in space group Immm, lies 9 meV per atom below the crystal. That structure has a formation energy of −1.539 eV per atom and 29.1 Å³ per atom, and is listed with 6 atoms in its primitive cell. On its own mesh of k-points, that structure's gap is zero in r²SCAN+rVV10.", "The YTe in the mixture lies 35 meV per atom below a measured form, which is in space group Fm-3m (COD 9008769).", "No lower state came from starting with parallel or opposed spins."], "on_the_method": {"known_error": "On compounds with a large volume per atom in our tests, it missed measured formation enthalpies by 0.06 eV per atom and volumes by 1.7% on average. Its competing phases and elements may have used any of our builds. Put on one zero, their energies agreed within 0.13 meV per atom in nine of ten, but about one magnetic run in fifty ended in another state."}}, "run_times": {"relaxation_and_ground_state": ["The learned potential PET-MAD, first guess at the structure, which DFT may not use (6 atoms): 11 s on 4 vCPUs (Intel Xeon).", "r²SCAN+rVV10 single point, 7 runs (6 atoms): from 13 s (81 k-points, spin-polarised) to 26 s (243 k-points, spin-polarised, light settings) on 4 vCPUs (Intel Xeon), summing to 2.1 min.", "r²SCAN+rVV10 single point, 3 runs (12 atoms, 128 k-points, spin-polarised, light settings): 13 to 20 s each on 16 vCPUs (Intel Xeon), summing to 47 s.", "r²SCAN+rVV10 relaxation, 2 runs (6 atoms, 5 steps): 5 s (243 k-points) and 13 s (605 k-points) on 16 vCPUs.", "r²SCAN+rVV10 single point with band energies (6 atoms, 243 k-points, bands at 139 k-points): 8 s on 16 vCPUs (Intel Xeon).", "r²SCAN+rVV10 single point with density of states (6 atoms, 144 k-points, 1,152-point k-mesh for the density of states): 18 s on 4 vCPUs (Intel Xeon).", "r²SCAN+rVV10+SOC single point with density of states (6 atoms, 144 k-points, 1,152-point k-mesh for the density of states): 10 s on 16 vCPUs (AMD EPYC).", "Together these used 33 vCPU-minutes."]}}